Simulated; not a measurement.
{"formula": "Sb3O4Cl", "space_group": "P2/c", "property": "electronic permittivity and Born charges", "method": {"name": "HSE06 perturbation theory, with the ions held, on the structure from r²SCAN", "program": "dft", "known_error": "In our tests of HSE06 on 19 crystals without moments, the electronic permittivity was typically 2% from the measured one, and at worst 35% too low."}, "notes": ["The indices and the reflectance, at normal incidence, hold well below the gap and above the vibrations, and the polarisability is by Clausius and Mossotti's relation. A single permittivity is a mean over directions, and the single index and the reflectance follow from the mean electronic permittivity. The principal indices are listed lowest first, and the birefringence is their spread.", "Tensors have x along a and y in the plane of a and b, and a Born tensor is that of the atom at its site's listed position, with a row for each direction of the field. An element's sites are numbered in the structure's order.", "The structure's stability wasn't tested in HSE06.", "The values leave out spin–orbit coupling.", "The remaining notes are on the crystal's structure and ground state.", "The gap in r²SCAN is typically 20 to 30% too narrow, by our tests."], "caution": "Some of these results are doubtful; see the notes after them.", "values": {"electronic_permittivity": 4.53, "refractive_index": 2.13, "principal_refractive_indices": [2.076, 2.138, 2.172], "birefringence": 0.096, "reflectance_below_the_gap": 0.13, "electronic_polarisability_Å3_per_formula_unit": 18.9, "electronic_permittivity_tensor": [[4.62, 0, 0.07], [0, 4.31, 0], [0.07, 0, 4.67]], "born_charges_e": [{"site": "Sb1", "mean": 4.07, "tensor": [[3.77, 0, 0.33], [0, 3.56, 0], [0.13, 0, 4.88]]}, {"site": "Sb2", "mean": 3.85, "tensor": [[4.17, 1.01, 0.21], [0.7, 3.44, 0.5], [0.2, 0.31, 3.95]]}, {"site": "O1", "mean": -2.66, "tensor": [[-3.17, -1.46, -0.6], [-1.71, -2.27, -0.04], [-0.48, 0.79, -2.53]]}, {"site": "O2", "mean": -2.31, "tensor": [[-1.78, 0.43, 0.19], [0.25, -2.02, -0.89], [0.22, -1.63, -3.12]]}, {"site": "Cl", "mean": -1.85, "tensor": [[-2.21, 0, 0.05], [0, -1.84, 0], [-0.02, 0, -1.48]]}]}, "structure": {"cell": {"a": 9.817, "b": 5.32, "c": 5.643, "beta": 95.22}, "sites": [["Sb", "2e", 0, 0.1796, 0.25], ["Sb", "4g", 0.2931, 0.2939, 0.6995], ["O", "4g", 0.1162, 0.0847, 0.6032], ["O", "4g", 0.2099, 0.4736, 0.9544], ["Cl", "2f", 0.5, 0.2979, 0.25]], "relaxed_in": "r²SCAN", "starting_structure": "a calculated one from the Materials Project"}, "ground_state": {"method": "r²SCAN", "program": "dft", "energy_above_hull_meV_per_atom": 4, "magnetic_order": "none"}, "notes_on_the_results": {"notes": ["Those differ slightly, which adds to the error of any difference between the runs, and can by itself fail a check.", "The field's k-mesh was a little too coarse. So HSE06's response is corrected by two thirds of the change that r²SCAN shows from that mesh to a converged one, since HSE06's electronic permittivity changed by about that share in our tests. Uncorrected, the mean electronic permittivity is 4.41."]}, "run_times": {"this_property": ["HSE06 single point (16 atoms, 8 k-points): 13 s on 16 vCPUs (AMD EPYC).", "HSE06 DFPT permittivity and Born charges with their ground state (16 atoms, 8 k-points): 7.0 min on 16 vCPUs (AMD EPYC).", "r²SCAN DFPT permittivity and Born charges with their ground state (16 atoms, 8 k-points): 89 s on 4 vCPUs (AMD EPYC).", "r²SCAN DFPT permittivity and Born charges with their ground state (16 atoms, 36 k-points, further k-points of its own for the field's response): 27 s on 16 vCPUs (AMD EPYC).", "Together these used 2.1 vCPU-hours."]}}